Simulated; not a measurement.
{"formula": "Sc3Pd12Ga", "space_group": "P4/mmm", "property": "electric field gradients and quadrupole couplings", "method": {"name": "r²SCAN", "program": "our DFT code", "known_error": "In our tests on 74 crystals, 83 quadrupole couplings of various elements lay typically 10% from the measured ones, and within 25% four times in five, though small ones can be far off."}, "notes": ["The gradients are for atoms at rest. Vzz is the tensor's principal value of largest size. A coupling is the size of eQVzz/h, for the isotope's tabulated quadrupole moment Q (Stone, IAEA, INDC(NDS)-0833, 2021). A site's number counts its element's sites in the structure's order."], "caution": "Some of these results are doubtful; see the notes after them.", "values": {"sites": {"Sc1": {"Vzz_1e21_V_per_m2": 0.01}, "Sc2": {"Vzz_1e21_V_per_m2": -0.06, "asymmetry": 0.0, "isotope": "45Sc", "quadrupole_coupling_size_MHz": 0.295, "highest_NQR_line_MHz": 0.063}, "Pd1": {"Vzz_1e21_V_per_m2": -8.09, "asymmetry": 0.0, "isotope": "105Pd", "quadrupole_coupling_size_MHz": 129, "highest_NQR_line_MHz": 38.7}, "Pd2": {"Vzz_1e21_V_per_m2": -3.58, "asymmetry": 0.0, "isotope": "105Pd", "quadrupole_coupling_size_MHz": 57.1, "highest_NQR_line_MHz": 17.1}, "Pd3": {"Vzz_1e21_V_per_m2": -9.2, "asymmetry": 0.0, "isotope": "105Pd", "quadrupole_coupling_size_MHz": 147, "highest_NQR_line_MHz": 44.0}, "Pd4": {"Vzz_1e21_V_per_m2": -8.17, "asymmetry": 0.14, "isotope": "105Pd", "quadrupole_coupling_size_MHz": 130, "highest_NQR_line_MHz": 39.0}, "Pd5": {"Vzz_1e21_V_per_m2": -6.3, "asymmetry": 0.14, "isotope": "105Pd", "quadrupole_coupling_size_MHz": 101, "highest_NQR_line_MHz": 30.0}, "Ga": {"Vzz_1e21_V_per_m2": -0.83, "asymmetry": 0.0, "Vzz_axis": "along c", "isotope": "69Ga", "quadrupole_coupling_size_MHz": 3.43, "highest_NQR_line_MHz": 1.72}}}, "structure": {"cell": {"a": 3.964, "c": 15.714}, "sites": [["Sc", "1a", 0, 0, 0], ["Sc", "2g", 0, 0, 0.254], ["Pd", "1c", 0.5, 0.5, 0], ["Pd", "1d", 0.5, 0.5, 0.5], ["Pd", "2h", 0.5, 0.5, 0.2534], ["Pd", "4i", 0, 0.5, 0.1266], ["Pd", "4i", 0, 0.5, 0.3804], ["Ga", "1b", 0, 0, 0.5]], "relaxed_in": "r²SCAN", "starting_structure": "a calculated one from the Alexandria database"}, "ground_state": {"method": "r²SCAN", "program": "our DFT code", "energy_above_hull_meV_per_atom": 11, "magnetic_order": "none"}, "notes_on_the_results": {"notes": ["By Löwdin's projections, Ga's p orbital along the axis of Vzz holds 0.72 electrons, and the two across it 0.67 each on average. These counts move charge from anions to cations, so they compare only between sites with like neighbours, and to about 0.03 electron. In our tests an imbalance of under 0.2 electron followed the gradient poorly.", "The gradient at Pd1, Pd2, Pd3, Pd4 and Pd5 is what is left of large parts that cancel. In our repeats of gradients over 0.3 × 10²¹ V/m² that passed our other checks, our DFT code's and VASP's sizes differed by over a quarter at 3 of 36 sites of Pd and 12 of 55 of Pt.", "At Sc1, Sc2, Pd1, Pd2, Pd3, Pd4 and Pd5, a coarser mesh of k-points may change the gradient by up to a quarter, or by 0.04 × 10²¹ V/m² where it is small.", "At Sc1 the asymmetry comes out as 0.00, and 45Sc's coupling and highest NQR line as 0.077 and 0.016 MHz. Only Vzz is given as a value, and it shows only that the gradient is near zero, since in a metal so small a one may be mostly the k-mesh's noise."]}, "run_times": {"this_property": ["Our DFT code, r²SCAN single point with electric field gradients (16 atoms, 768 k-points): 25 s on 16 vCPUs (Intel Xeon).", "Our DFT code, r²SCAN single point with electric field gradients (16 atoms, 392 k-points): 71 s on 4 vCPUs (Intel Xeon).", "Our DFT code, r²SCAN single point (16 atoms, 864 k-points): 39 s on 16 vCPUs (Intel Xeon).", "Together these used 22 vCPU-minutes."]}}